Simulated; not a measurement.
{"formula": "CsAgPb2F8", "space_group": "P2/m", "property": "band gap", "method": {"name": "HSE06, without phonons or spin–orbit coupling", "program": "dft", "known_error": "In our tests HSE06 left no gap in two magnets that are measured to have one of about 1 eV or more."}, "notes": ["The calculation keeps the crystal's symmetry, so it could miss a gap that needs orbitals or charges to order, or atoms to pair.", "The remaining notes are on the crystal's structure and ground state.", "Without a U, r²SCAN can turn an insulating oxide or halide with moments into a metal.", "r²SCAN can give a metal moments that are too large, or that the real one lacks, and can choose the wrong order."], "values": {"band_gap_eV": 0.0, "sizes_of_the_largest_moments_within_atomic_spheres_μB": {"Ag": 0.54, "F": 0.12}}, "structure": {"cell": {"a": 6.896, "b": 4.546, "c": 7.874, "beta": 90.56}, "sites": [["Cs", "1a", 0, 0, 0], ["Ag", "1f", 0, 0.5, 0.5], ["Pb", "2n", 0.4418, 0.5, 0.237], ["F", "2m", 0.4137, 0, 0.2299], ["F", "2n", 0.091, 0.5, 0.2524], ["F", "2n", 0.2975, 0.5, 0.56], ["F", "2n", 0.3131, 0.5, 0.9597]], "relaxed_in": "r²SCAN", "starting_structure": "a calculated one from the Alexandria database"}, "ground_state": {"method": "r²SCAN", "program": "dft", "energy_above_hull_meV_per_atom": 99, "band_gap_eV": 0.0, "band_gap_with_spin_orbit_eV": 0.0, "magnetic_order": "antiferromagnetic"}, "notes_on_the_results": {"notes": ["The remaining notes are on the crystal's structure and ground state.", "The crystal's relaxation began in space group P-1 with 12 atoms in the primitive cell, and ended within 0.03 Å of the higher symmetry of space group P2/m."]}, "run_times": {"this_property": ["HSE06 single point with band energies, 2 runs (24 atoms, 30 k-points, bands at 10 k-points, spin-polarised): 1.7 to 1.9 min each on 32 vCPUs (Intel Xeon).", "PBEsol+U single point, 2 runs (24 atoms, 6 k-points, spin-polarised): 10 to 18 s each on 4 vCPUs (Intel Xeon).", "PBEsol+U search for the lowest filling of the orbitals (24 atoms, 6 k-points, spin-polarised, light settings): 50 s on 4 vCPUs (Intel Xeon).", "Together these used 2.0 vCPU-hours."]}}